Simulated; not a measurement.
{"formula": "Na2MnSiO4(CO3)", "space_group": "P2_1/m", "property": "electric field gradients and quadrupole couplings", "method": {"name": "r²SCAN+U (U = 1.7 eV on Mn)", "program": "dft", "known_error": "In our tests on 74 crystals, none a known magnet or with a U, 83 quadrupole couplings lay typically 10% from the measured ones, but small ones can be far off, and in four salts with nearly degenerate d orbitals Fe's Mössbauer splittings were mostly 1.6 to 3 times too large."}, "notes": ["The gradients are for atoms at rest. Vzz is the tensor's principal value of largest size. A coupling is the size of eQVzz/h, for the isotope's tabulated quadrupole moment Q (Stone, IAEA, INDC(NDS)-0833, 2021). A site's number counts its element's sites in the structure's order.", "The gradients are those of the magnetic state, whose order, uneven filling of the orbitals or slight distortion can give a site a gradient or an asymmetry that the structure's symmetry forbids. Where it makes a site's atoms differ, the largest is given. An NQR line leaves out the hyperfine field of that order, which would split it.", "The remaining notes are on the crystal's structure and ground state.", "In our tests on oxides, the gap in r²SCAN with a U missed measured ones by 0.5 eV on average, and was about as often too wide as too narrow.", "r²SCAN+U can choose the wrong magnetic order, or give one to a crystal that really has none."], "caution": "Some of these results are doubtful; see the notes after them.", "values": {"sites": {"Na": {"Vzz_1e21_V_per_m2": 1.18, "asymmetry": 0.75, "Vzz_axis": "at 90° to its shortest bond (to O)", "isotope": "23Na", "quadrupole_coupling_size_MHz": 2.98, "highest_NQR_line_MHz": 1.62}, "Mn": {"Vzz_1e21_V_per_m2": -2.13, "asymmetry": 0.32, "isotope": "55Mn", "quadrupole_coupling_size_MHz": 17.0, "highest_NQR_line_MHz": 5.01}, "Si": {"Vzz_1e21_V_per_m2": -1.01, "asymmetry": 0.33}, "C": {"Vzz_1e21_V_per_m2": 2.81, "asymmetry": 0.45}, "O1": {"Vzz_1e21_V_per_m2": 9.67, "asymmetry": 0.44, "isotope": "17O", "quadrupole_coupling_size_MHz": 5.99, "highest_NQR_line_MHz": 1.74}, "O2": {"Vzz_1e21_V_per_m2": -11.6, "asymmetry": 0.83, "isotope": "17O", "quadrupole_coupling_size_MHz": 7.17, "highest_NQR_line_MHz": 1.95}, "O3": {"Vzz_1e21_V_per_m2": 8.0, "asymmetry": 0.84, "isotope": "17O", "quadrupole_coupling_size_MHz": 4.95, "highest_NQR_line_MHz": 1.35}, "O4": {"Vzz_1e21_V_per_m2": 10.3, "asymmetry": 0.42, "isotope": "17O", "quadrupole_coupling_size_MHz": 6.35, "highest_NQR_line_MHz": 1.84}, "O5": {"Vzz_1e21_V_per_m2": 8.92, "asymmetry": 0.48, "isotope": "17O", "quadrupole_coupling_size_MHz": 5.52, "highest_NQR_line_MHz": 1.59}, "O6": {"Vzz_1e21_V_per_m2": 8.86, "asymmetry": 0.27, "isotope": "17O", "quadrupole_coupling_size_MHz": 5.48, "highest_NQR_line_MHz": 1.62}}}, "structure": {"cell": {"a": 5.12, "b": 6.363, "c": 8.881, "beta": 92.05}, "sites": [["Na", "4f", 0.2411, 0.0146, 0.2593], ["Mn", "2e", 0.2071, 0.25, 0.8475], ["Si", "2e", 0.7146, 0.25, 0.071], ["C", "2e", 0.2799, 0.25, 0.5809], ["O", "2e", 0.0503, 0.25, 0.6394], ["O", "2e", 0.3199, 0.25, 0.4449], ["O", "2e", 0.3971, 0.25, 0.0325], ["O", "2e", 0.4663, 0.25, 0.6863], ["O", "2e", 0.8665, 0.25, 0.9135], ["O", "4f", 0.2074, 0.5454, 0.8281]], "relaxed_in": "r²SCAN+U (U = 1.7 eV on Mn)", "starting_structure": "a calculated one from the Materials Project"}, "ground_state": {"method": "r²SCAN+U", "program": "dft", "energy_above_hull_meV_per_atom": 32, "magnetic_order": "antiferromagnetic"}, "notes_on_the_results": {"notes": ["Where the asymmetry is near 1, Vzz's sign and axis say little."]}, "run_times": {"this_property": ["r²SCAN+U single point with electric field gradients (48 atoms, 72 k-points, spin-polarised): 69 s on 16 vCPUs (Intel Xeon)."]}}